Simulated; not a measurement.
{"formula": "Ag5Al4", "space_group": "C2/m", "property": "plasma frequency and Fermi velocity", "method": {"name": "r²SCAN", "program": "The DFT code and BoltzTraP2 26.3.1", "known_error": "In our tests on 28 metals, its plasma frequencies missed the measured ones by 13% in the median and were mostly too high, most of all in the magnets Fe and FeSn, at 1.7 and 2.6 times the measured."}, "notes": ["BoltzTraP2 interpolated the bands from 3033 irreducible k-points. The sums over the Fermi surface are at 300 K, without spin–orbit coupling. The plasma frequency is Drude's, unscreened. All electrons are taken to have one mean free path λ, which isn't calculated. Correlations that make electrons heavier are left out."], "caution": "The crystal's structure or ground state is in some doubt; see the notes after the results.", "structure": {"cell": {"a": 12.03, "b": 4.013, "c": 6.527, "beta": 110.33}, "sites": [["Ag", "2a", 0, 0, 0], ["Ag", "4i", 0.1234, 0, 0.6757], ["Ag", "4i", 0.4388, 0, 0.6671], ["Al", "4i", 0.2198, 0, 0.3285], ["Al", "4i", 0.3364, 0, 0.0085]], "relaxed_in": "r²SCAN", "starting_structure": "a calculated one from the Alexandria database"}, "values": {"plasma_frequency_eV": 6.67, "rms_fermi_velocity_1e5_m_per_s": 10.3, "resistivity_times_mean_free_path_1e-16_ohm_m2": 12.1, "lowest_plasma_frequency_eV": 5.72, "highest_plasma_frequency_eV": 7.16, "resistivity_times_mean_free_path_along_best_axis_1e-16_ohm_m2": 10.2, "resistivity_times_mean_free_path_along_worst_axis_1e-16_ohm_m2": 17.0}, "ground_state": {"method": "r²SCAN", "program": "dft", "energy_above_hull_meV_per_atom": 31, "magnetic_order": "none"}, "notes_on_the_results": {"notes": ["The plasma frequency is 7.16 eV at 13° from [10−1], 7.03 along b and 5.72 at 22° from [101], with a root mean square of 6.67. On their own k-mesh, these sums have 0.26 states per eV and atom at the Fermi level.", "The resistivity times λ is 10.2 × 10⁻¹⁶ Ω m² at 15° from [10−1], 10.9 along b and 17.0 at 20° from [101], with a harmonic mean of 12.1.", "The remaining notes are on the crystal's structure and ground state.", "Another structure of this formula, one from Alexandria in space group P-1, lies 9 meV per atom below the crystal."]}, "run_times": {"this_property": ["r²SCAN single point with band energies, 9 runs (9 atoms, 300 k-points): from 5 s (bands at 144 k-points) to 25 s (bands at 1,011 k-points) on 16 vCPUs, summing to 2.1 min.", "BoltzTraP2, band interpolation and Boltzmann transport, 4 runs (9 atoms, 5 bands): from 11 s (144 irreducible k-points) to 56 s (3,033 irreducible k-points) on 4 vCPUs (AMD EPYC), summing to 92 s.", "Together these used 40 vCPU-minutes."]}}